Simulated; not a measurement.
{"formula": "SrCaSi3", "space_group": "Cmcm", "property": "electric field gradients and quadrupole couplings", "method": {"name": "r²SCAN", "program": "dft", "known_error": "In our tests on 74 crystals, 83 quadrupole couplings of various elements lay typically 10% from the measured ones, and within 25% four times in five, though small ones can be far off."}, "notes": ["The gradients are for atoms at rest. Vzz is the tensor's principal value of largest size. A coupling is the size of eQVzz/h, for the isotope's tabulated quadrupole moment Q (Stone, IAEA, INDC(NDS)-0833, 2021). A site's number counts its element's sites in the structure's order."], "caution": "Some of these results are doubtful; see the notes after them.", "values": {"sites": {"Sr": {"Vzz_1e21_V_per_m2": 1.09, "asymmetry": 0.93, "isotope": "87Sr", "quadrupole_coupling_size_MHz": 8.04, "highest_NQR_line_MHz": 1.24}, "Ca": {"Vzz_1e21_V_per_m2": -0.28, "asymmetry": 0.87, "Vzz_axis": "along c", "isotope": "43Ca", "quadrupole_coupling_size_MHz": 0.281, "highest_NQR_line_MHz": 0.055}, "Si1": {"Vzz_1e21_V_per_m2": -3.66, "asymmetry": 0.56}, "Si2": {"Vzz_1e21_V_per_m2": -2.36, "asymmetry": 0.29}, "Si3": {"Vzz_1e21_V_per_m2": -2.91, "asymmetry": 0.47}}}, "structure": {"cell": {"a": 4.671, "b": 25.048, "c": 3.949}, "sites": [["Sr", "4c", 0, 0.0732, 0.25], ["Ca", "4c", 0, 0.7973, 0.25], ["Si", "4c", 0, 0.3789, 0.25], ["Si", "4c", 0, 0.4751, 0.25], ["Si", "4c", 0, 0.6755, 0.25]], "relaxed_in": "r²SCAN", "starting_structure": "a calculated one from the Alexandria database"}, "ground_state": {"method": "r²SCAN", "program": "dft", "energy_above_hull_meV_per_atom": 25, "magnetic_order": "none"}, "notes_on_the_results": {"notes": ["At Sr, Si1, Si2 and Si3, a coarser mesh of k-points may change the gradient by up to a quarter, or by 0.04 × 10²¹ V/m² where it is small.", "Where the asymmetry is near 1, Vzz's sign and axis say little."]}, "run_times": {"this_property": ["r²SCAN single point with electric field gradients, 2 runs (10 atoms): 10 s (832 k-points) and 14 s (1,760 k-points) on 16 vCPUs (AMD EPYC)."]}}